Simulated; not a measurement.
{"formula": "NaTl(BF4)2", "space_group": "P-3", "property": "relaxed structure and formation energy", "method": {"name": "r²SCAN", "program": "our DFT code", "known_error": "On oxides and halides in our tests, it missed measured formation enthalpies by 0.07 eV per atom and volumes by 1% on average. Its competing phases and elements may have used any of our builds. Put on one zero, their energies agreed within 0.13 meV per atom in nine of ten, but about one magnetic run in fifty ended in another state."}, "notes": ["A learned potential took the relaxation's first steps, and DFT finished it. No distortion of lower symmetry was looked for, except any that an order of spins or orbitals brings, so the crystal may be unstable against one.", "The values with spin–orbit coupling rest on a further run, with no atom moved. All the others leave it out. In our tests on six compounds, our DFT code and VASP differed by 0.01 eV per atom on average in the coupling's effect on the formation energy.", "The hull is built from a list of measured and predicted phases of these elements, in the same method. Most of those were relaxed by a learned potential and then loosely by DFT, which in a few left the potential's cell as it was.", "Without spin–orbit coupling, which lowers free atoms of Tl, Pb, Bi and Po, the cohesive energy is too high.", "A label such as F1 counts that element's sites, in the structure's order.", "The formation energy is relative to bcc Na, hcp Tl, α-rhombohedral B and F₂ molecules.", "Our list of phases has no other structure of this formula, so none was compared.", "Without spin–orbit coupling, the gap in r²SCAN of a halide of Tl or Pb is typically about 10% too narrow.", "With spin–orbit coupling a gap in r²SCAN is usually too narrow, so it needn't be nearer the real one than the gap without."], "structure": {"cell": {"a": 5.101, "c": 7.927}, "sites": [["Na", "1a", 0, 0, 0], ["Tl", "1b", 0, 0, 0.5], ["B", "2d", "1/3", "2/3", 0.2411], ["F", "2d", "1/3", "2/3", 0.4189], ["F", "6g", 0.1089, 0.3824, 0.1839]], "relaxed_in": "r²SCAN", "before_relaxation": {"source": "a calculated one from the Alexandria database", "space_group": "P-3", "cell": {"a": 5.169, "c": 8.125}, "sites": [["Na", "1a", 0, 0, 0], ["Tl", "1b", 0, 0, 0.5], ["B", "2d", "1/3", "2/3", 0.2385], ["F", "2d", "1/3", "2/3", 0.4143], ["F", "6g", 0.1081, 0.3835, 0.1823]]}}, "values": {"formation_energy_eV_per_atom": -2.997, "energy_above_hull_meV_per_atom": 7, "cohesive_energy_eV_per_atom": 4.88, "band_gap_eV": 6.75, "gap_is_direct": false, "least_direct_gap_eV": 6.9, "density_g_per_cm3": 3.73, "volume_Å3_per_atom": 14.88, "magnetic_order": "none", "formation_energy_with_spin_orbit_eV_per_atom": -2.98, "band_gap_with_spin_orbit_eV": 6.34, "least_direct_gap_with_spin_orbit_eV": 6.39, "dimensions_of_bonding": 3, "is_polar": false, "nearest_neighbours_Å": {"B–F": 1.4, "Na–F": 2.27, "Tl–F": 3.01}, "neighbours": {"Na": "6 F at 2.27 Å [NaF₆ octahedron, angles 83 to 97°]", "Tl": "12 F (6 at 3.01 and 6 at 3.05 Å)", "B": "4 F (3 at 1.40 and 1 at 1.41 Å)", "F1": "1 B at 1.41 Å and 3 Tl at 3.01 Å", "F2": "1 B at 1.40 Å, 1 Na at 2.27 Å and 1 Tl at 3.05 Å"}, "shortest_distances_of_other_pairs_Å": {"Na–Tl": 3.96}, "lowest_mixture_of_other_formulas": [{"formula": "NaBF4", "space_group": "Cmcm", "share_of_atoms": 0.5, "formation_energy_eV_per_atom": -3.178, "structure_is_from": "the Materials Project"}, {"formula": "TlBF4", "space_group": "Pnma", "share_of_atoms": 0.5, "formation_energy_eV_per_atom": -2.831, "structure_is_from": "the Materials Project"}], "energy_above_that_mixture_meV_per_atom": 7}, "notes_on_the_results": {"notes": ["Through its 6 F, Na shares faces with 2 Tl, and corners with 6 B. Through its 12 F, Tl shares faces with 2 Na, and edges with 6 Tl and 6 B. Through its 4 F, B shares edges with 3 Tl, and corners with 3 Na.", "No moments survive from a start with parallel spins.", "The band gap is indirect, from a point near k = (0.65, −0.35, 0.18) to A. The least direct gap lies at M. Here k is in the reciprocal axes of the conventional cell."]}, "run_times": {"relaxation_and_ground_state": ["The learned potential PET-MAD, first guess at the structure, which DFT may not use (12 atoms): 19 s on 4 vCPUs (Intel Xeon).", "Our DFT code, r²SCAN single point, 2 runs (12 atoms): 5 s (36 k-points) and 6 s (75 k-points, spin-polarised) on 4 vCPUs (AMD EPYC).", "Our DFT code, r²SCAN relaxation (12 atoms, 75 k-points, 7 steps): 7 s on 4 vCPUs (AMD EPYC).", "Our DFT code, r²SCAN relaxation (12 atoms, 288 k-points, 2 steps): 8 s on 16 vCPUs (Intel Xeon).", "Our DFT code, r²SCAN single point with band energies, 3 runs (12 atoms, 75 k-points): from 6 s (bands at 46 k-points) to 9 s (bands at 21 k-points) on 4 vCPUs, summing to 23 s.", "Our DFT code, r²SCAN+SOC single point with band energies, 2 runs (12 atoms, 36 k-points): 6 s (bands at 9 k-points) and 7 s (with a search for the band edges over many further k-points) on 16 vCPUs (Intel Xeon).", "Together these used 9.6 vCPU-minutes."]}}